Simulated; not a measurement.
{"formula": "BaGeSi3O9", "space_group": "P-6c2", "property": "point defect", "of": {"defect": "Ge vacancy"}, "method": {"name": "r²SCAN supercell at one k-point, searched from several starting structures in PBEsol, corrected for its size, and set against HSE06's band edges", "program": "VASP 6.6.1, with our DFT code for the band edges and the permittivity, and pydefect 0.10.1 for the correction", "known_error": "This sort of defect wasn't checked systematically, but donors' levels deeper than 0.1 eV were 0.4 eV from measured ones on average, and anion vacancies' 0.6 eV; formation energies were 0.5 eV off for Schottky and Frenkel pairs, nearly all in halides, and a like calculation of neutral oxygen vacancies was 0.8 eV off."}, "notes": ["Charges from +2 to −4 were calculated, in a supercell of 84 atoms whose images lie 9.6 Å apart. There, at one mean-value k-point, away from Γ, VASP relaxed 45 defect structures with PBEsol, and then, with r²SCAN, the best at each charge that the defect held. A relaxation stops, often at its first step in the second functional, once it is predicted to gain under 4 meV more in the first or 8 meV in the second, and that gain is counted. One that runs out of steps may have up to 50 meV left. The size correction (after Kumagai and Oba) uses a static permittivity of 7.6 to 8.5 by axis.", "Only the nearest neighbours are listed, so longer bonds may be left out.", "The remaining notes are on the crystal's structure and ground state.", "The gap in r²SCAN is typically 20 to 30% too narrow, by our tests."], "caution": "Some of these results are doubtful; see the notes after them.", "structure": {"cell": {"a": 6.599, "c": 9.572}, "sites": [["Ba", "2a", 0, 0, 0], ["Ge", "2c", "1/3", "2/3", 0], ["Si", "6k", 0.4529, 0.039, 0.25], ["O", "6k", 0.4075, 0.2635, 0.25], ["O", "12l", 0.1013, 0.4281, 0.1097]], "relaxed_in": "r²SCAN", "starting_structure": "a calculated one from the Materials Cloud three-dimensional crystals database, as copied in the data set Massive Atomic Diversity"}, "values": {"stable_charges": null, "transition_levels": null, "formation_energy_with_fermi_level_at_valence_band_top_eV": null, "formation_energy_with_fermi_level_in_mid_gap_eV": null}, "ground_state": {"method": "r²SCAN", "program": "our DFT code", "energy_above_hull_meV_per_atom": 0, "magnetic_order": "none"}, "notes_on_the_results": {"notes": ["The band edges are HSE06's, by our DFT code, 6.0 eV apart. Aligned by the mean electrostatic potential, HSE06's valence-band top lies 0.86 eV below r²SCAN's, and its conduction-band bottom 0.33 eV above r²SCAN's, whose gap is 4.80 eV with the supercell's settings. Unless it is said below, a deep level stays put while those edges move, so its depth changes by that edge's shift.", "The defect's levels aren't settled, since at a charge of 0 the whole cell rearranged. Started from the same rearrangement, the perfect supercell gains nothing that matters in PBEsol, so the rearrangement is the defect's own, and reaches too far for this cell.", "The study goes on without counting those runs of the defect, so none of the numbers below is settled. As the Fermi level rises through the gap, the defect's charge goes from +1 to −1, then −3, then −4. (+1/−1) lies 1.67 eV above the valence-band top and 4.33 eV below the conduction-band bottom. It takes more than one electron at once (negative U), and there the charge 0 lies 0.13 eV higher. (−1/−3) isn't settled: it comes out 2.14 eV above the valence-band top and 3.86 eV below the conduction-band bottom, but would move towards the trapped hole's level by as much as that one is too deep, divided by its change of charge. The crossing (−1/−4) doesn't depend on that, and lies 2.95 eV above the valence-band top. (−3/−4) lies 4.58 eV above the valence-band top and 1.42 eV below the conduction-band bottom: its hole traps itself on a single O (one with 1 Ba and 1 Si neighbours). That comes from the closed shell's own orbital, counted from the band edge, which avoids the self-interaction that spreads such a carrier. This level moves with that edge, so HSE06's shift is no part of its depth.", "At a charge of −4, its 6 nearest O (at first 1.87 Å away) move by 0.2 to 0.5 Å outwards. At a charge of −1, with one unpaired electron and 72% of the atoms' spin on two O, its 6 nearest O (at first 1.87 Å away) move about 0.2 Å outwards, and two O have formed a bond of 1.46 Å. At a charge of +1, with one unpaired electron and 90% of the atoms' spin on two O, one O atom nearby moves 1.1 Å, and then has 1 O at 1.47 Å and 1 Si at 1.68 Å, while one other O atom moves 1.1 Å, and 4 atoms have between them formed 2 O–O bonds of 1.47 Å. At a charge of −3 the defect has the trapped hole. 75% of its orbital is on one O, with 18% on another O nearby. The first O's bond to Si, of 1.55 Å, lengthens by 0.08 Å, and its bond to Ba, of 2.50 Å, lengthens by 0.25 Å. The O moves 0.41 Å relative to those neighbours. A bond forms between one O and one Si, which close from 3.53 to 1.76 Å.", "Formation energy, not settled: 6.29 eV with the Fermi level in mid-gap (7.68 eV at the valence-band top and −4.12 eV at the conduction-band bottom), under the conditions of growth that favour the defect most, with a chemical potential, counted from the element at 0 K, of −3.55 eV for Ge, in equilibrium with O₂ gas at 1000 K and 1 bar, solid SiO₂ from the Materials Project and solid BaSi₂O₅ from the Materials Project. Under the conditions that favour it least, it costs 3.55 eV more. Where the energy is below zero, the defect would form until it had moved the Fermi level.", "At a charge of −1 the defect can capture an electron from the conduction-band bottom, which frees 3.79 eV. Its luminescence isn't settled, since its levels aren't, so these numbers are only for information. The atoms then move, by 2.8 amu^½ Å in mass-weighted distance, and give 0.90 eV to phonons, so the emission peaks at 2.89 eV. Of that relaxation, 0.42 eV is the correction for the cell's size, mostly for the ions' polarisation beyond it. The motion and its forces are only those within the cell. By the forces that set off that motion, the phonons' mean energy is 88 meV, and so the Huang–Rhys factor is 10. That makes the band 0.66 eV wide at half its height in the cold, and 0.69 eV at 300 K. The two states' parabolas cross 2.3 eV up, which is the classical barrier to capture without light. Any error in HSE06's gap passes into these energies. This capture is at the level (−1/−2), 2.21 eV above the valence-band top and 3.79 eV below the conduction-band bottom. That isn't among the levels above, since the state at a charge of −2 misses being stable by 0.07 eV where it comes nearest. In that state, its 6 nearest O (at first 1.87 Å away) move about 0.2 Å outwards, and two O have formed a bond of 1.49 Å.", "At a charge of +2, 0 and −2 at least one starting structure didn't settle, or rearranged the whole cell, and is left out. At a charge of −2 or above, the vacancy's holes can bond the anions around it in many ways. So further starting structures brought those anions together, or moved one towards the empty site. The most promising new structures, if any, were also relaxed in r²SCAN, and count where it finds them clearly lower. A still lower one isn't ruled out.", "These further numbers aren't settled. A state at a charge of +2 isn't counted, since this method can't put a further, loosely held hole on the same footing as the trapped first one. Another state at a charge of 0 isn't counted, since the whole cell rearranged. If they are counted, then by r²SCAN's own states, at +2, +1, 0, −1, −2, −3 and −4, without the trapped one, (+2/+1) lies 0.62 eV above the valence-band top, (+1/0) lies 1.07 eV above the valence-band top and (0/−2) lies 2.24 eV above the valence-band top."]}, "run_times": {"this_property": ["Our DFT code, r²SCAN single point (28 atoms, 48 k-points): 13 s on 4 vCPUs (AMD EPYC).", "Our DFT code, HSE06 single point with band energies (28 atoms, 18 k-points, bands at 1 k-point): 77 s on 16 vCPUs (AMD EPYC).", "Our DFT code, r²SCAN single point with band energies (28 atoms, 75 k-points, bands at 4 k-points): 19 s on 4 vCPUs (AMD EPYC).", "Our DFT code, r²SCAN DFPT Γ-point phonons, permittivity and Born charges with their ground state (28 atoms, 48 k-points, further k-points of its own for the field's response): 85 s on 16 vCPUs (AMD EPYC).", "pydefect, finite-size charge corrections, 49 runs: 2 to 4 s each on 4 vCPUs, summing to 1.9 min.", "Its runs, timed or not, include those on the perfect crystal, and any on an element, but not those behind its hull of competing phases."]}}